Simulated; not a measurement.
{"material": "amorphous SiO₂/largely crystalline HfO₂ with an oxide layer of 75% Tl and 25% Ti", "family": "dipole layers between amorphous silica and largely crystalline hafnia", "design": {"dopant": "Tl", "codopant": "Ti", "share": 25}, "added_cations_1e14_per_cm2": {"Ti": 1.81, "Tl": 5.44}, "method": "Learned potentials made this structure. NEP89 quenched the two films, and PET-MAD relaxed them, and then, with every mass set to 25 u, melted the middle of the stack at 5000 K, held it at 3200 K for 4.5 ps, cooled it to 1400 K in 9 ps and then to 100 K, and relaxed it. r²SCAN at 500 eV (PAW, Γ point, dipole correction) then relaxed it for up to 12 steps, towards 0.12 eV/Å. Atoms tagged 0 stayed where the potentials put them, and those tagged 2 moved as one body. The undoped stacks' and crystalline oxides' values were calculated beforehand in the DFT code, with the same PAW files. A threshold shift is the vacuum step of a blank, which is the same stack with a layer of HfO₂, less this stack's.", "check_against_measurements": "This method missed its check: for six elements, differences between mean shifts were 0.32 V off, where 0.25 was allowed and predicting no change gives 0.44. That supports a large change's direction, and not its size. The other quantities are unchecked. Measured with Ti alone, in other stacks: about +0.25 V for 1 nm of its oxide (Maeng et al., Applied Physics Letters 96, 082905, 2010). No measured shift was compared for Tl.", "limits": "There is no silicon channel, gate metal or fixed charge, and the layer was put at the interface by hand. The potentials have no explicit long-range electrostatics. PET-MAD's energies favour large dipoles more than r²SCAN's do, so it probably exaggerates differences between layers. The slab's free faces can set its gap. The melt's height is fixed by an assumed volume for each oxide, which the added thickness mostly repeats.", "note": "This is one small glass. Its step scatters from glass to glass by 0.6 to 1.2 V, depending on the layer, so only the mean of many is a prediction. A state's shares are as the DFT code divides it among the atoms, and another division would give other shares.", "zero_of_the_shifts": "The blank only adds HfO₂ to HfO₂, which should shift nothing, yet its vacuum step lies 0.26 ± 0.05 V from that of the stack with no layer, for an unknown cause. So the zero of these shifts is unsure by about that much, and those from the blank were mostly more negative than the measured ones.", "threshold_shift_of_all_cells_V": {"mean": -0.962, "standard_error": 0.072, "cells": 125, "mean_from_the_stack_with_no_layer": -0.69}, "r2SCAN": {"vacuum_step_hafnia_less_silica_eV": -1.126, "slab_gap_eV": 2.9, "highest_filled_state_shares": {"O": 0.58, "Si": 0.01, "Hf": 0.03, "Tl": 0.38, "Ti": 0.01}, "lowest_empty_state_shares": {"O": 0.19, "Si": 0.0, "Hf": 0.06, "Tl": 0.01, "Ti": 0.74}, "threshold_shift_V": -0.728, "largest_force_left_eV_per_angstrom": 0.045, "dopants": {"Ti": {"effective_coordination_number": 4.01, "oxygen_bond_angstrom": 1.855, "share_of_its_oxygens_on_Si": 0.1, "share_of_its_oxygens_on_Hf": 0.9}, "Tl": {"effective_coordination_number": 3.4, "oxygen_bond_angstrom": 2.62, "share_of_its_oxygens_on_Si": 0.5, "share_of_its_oxygens_on_Hf": 0.69}}, "Si_O_Si_bridges": 44, "oxygens_on_one_Si": 8, "O_O_bonds": 0}, "structure_from_the_learned_potentials": {"cell_angstrom": [10.5, 10.5, 29.0], "elements": "O O O O O O O O O O Si O O Si O Si O Si Si Si O O Si O Si Si O O O O O O O O O Si Si Si Si O O O O Si Si Si Si O O O O O O Si O Si Si Si O Si Si O O O Si O O O O O O O Hf O O Hf O O O Hf Hf O Hf O Hf Hf Hf Hf O Hf O O Hf O O O Hf Hf Hf O O O O O O O O O O O O Hf Hf O Hf Hf O O O Hf O O Hf O O O O O Hf O O O O O O Hf O O Hf O O O O Hf O Tl Tl Ti Ti O Tl O Tl O Tl O Tl O O", "tags": "000000101001100110010111001110000001011111110011010100101011101010111111111211222211112211212122112222211112221211221211111121212122122122112222111111111111111", "positions_angstrom": [[5.554, 1.892, 6.126], [6.562, 4.452, 5.618], [10.26, 9.547, 7.564], [0.335, 1.472, 8.682], [4.855, 10.169, 7.491], [3.696, 0.195, 5.15], [9.758, 2.529, 10.805], [0.95, 10.071, 5.237], [10.122, 8.41, 12.565], [6.982, 8.707, 7.592], [5.445, 3.518, 6.42], [4.846, 5.943, 16.818], [3.269, 9.455, 13.104], [2.313, 3.588, 6.054], [0.058, 5.784, 7.829], [3.557, 7.474, 9.677], [1.506, 5.559, 16.46], [0.138, 5.9, 6.215], [1.889, 1.726, 8.286], [4.926, 4.981, 11.096], [4.656, 7.613, 8.396], [2.029, 7.109, 9.179], [1.868, 4.136, 15.742], [7.886, 3.396, 9.297], [2.177, 0.62, 5.61], [10.296, 10.442, 8.892], [6.291, 5.288, 10.187], [2.935, 1.606, 9.463], [7.366, 1.218, 11.025], [8.821, 9.131, 5.533], [3.919, 3.954, 5.962], [5.776, 3.847, 8.01], [0.394, 7.495, 5.865], [2.238, 0.575, 7.218], [6.264, 9.827, 5.35], [4.122, 9.892, 11.846], [7.304, 8.705, 5.978], [3.241, 2.302, 10.881], [0.634, 6.219, 9.294], [1.406, 2.838, 16.551], [8.759, 0.618, 9.124], [0.759, 8.543, 15.001], [3.664, 8.87, 10.559], [0.422, 3.647, 11.063], [7.601, 5.665, 6.06], [6.919, 4.729, 8.814], [6.935, 10.118, 10.947], [5.052, 5.006, 12.674], [7.612, 5.646, 7.683], [3.962, 6.204, 10.585], [9.173, 5.46, 5.614], [8.188, 9.061, 11.03], [2.057, 3.175, 7.601], [10.387, 9.056, 6.021], [0.173, 9.622, 10.228], [5.102, 0.3, 6.006], [10.025, 7.933, 14.138], [5.566, 8.991, 8.356], [0.852, 4.738, 9.935], [9.728, 8.503, 11.001], [8.431, 2.005, 9.984], [7.103, 7.134, 5.523], [4.268, 3.531, 10.695], [1.957, 2.213, 5.188], [10.17, 4.762, 13.767], [1.336, 4.87, 5.704], [6.037, 9.732, 9.679], [8.852, 4.004, 14.299], [3.843, 1.026, 11.68], [10.046, 7.122, 10.166], [1.797, 2.839, 11.47], [5.784, 9.839, 12.102], [4.811, 5.382, 14.702], [9.982, 0.014, 18.513], [3.417, 3.998, 15.292], [1.363, 7.109, 22.318], [10.395, 5.424, 18.989], [4.817, 9.877, 19.513], [8.363, 5.743, 23.793], [10.113, 4.444, 23.422], [4.865, 1.86, 22.321], [4.865, 5.74, 23.79], [1.214, 1.484, 18.028], [8.521, 7.879, 20.184], [3.196, 8.918, 19.885], [8.507, 6.407, 18.609], [6.611, 9.692, 23.42], [6.616, 4.447, 23.421], [7.424, 10.053, 18.736], [6.444, 8.764, 19.804], [6.612, 8.22, 22.028], [1.302, 2.752, 20.161], [1.362, 1.858, 22.322], [9.925, 2.585, 18.242], [1.362, 8.549, 23.843], [8.361, 0.491, 23.797], [10.048, 9.545, 16.513], [10.374, 9.053, 19.854], [10.111, 9.694, 23.421], [3.114, 2.97, 22.036], [10.113, 2.97, 22.034], [8.36, 8.55, 23.84], [4.866, 3.3, 23.847], [10.199, 7.964, 18.01], [6.748, 2.48, 18.047], [1.302, 7.606, 20.189], [4.902, 2.298, 20.322], [4.86, 0.491, 23.792], [10.113, 8.22, 22.03], [3.113, 8.221, 22.03], [8.72, 0.559, 16.279], [8.362, 7.108, 22.315], [3.293, 3.436, 19.775], [3.111, 2.12, 18.372], [4.862, 7.108, 22.316], [3.114, 4.444, 23.423], [5.11, 4.646, 19.331], [1.364, 5.739, 23.791], [10.308, 4.616, 12.181], [6.56, 3.35, 19.778], [8.361, 2.203, 20.232], [8.424, 5.72, 16.817], [9.925, 3.67, 19.881], [6.555, 7.19, 18.517], [8.364, 3.301, 23.847], [4.754, 7.409, 20.27], [10.11, 5.691, 21.835], [1.192, 0.132, 16.56], [8.363, 1.857, 22.322], [1.643, 10.142, 19.535], [1.362, 3.298, 23.85], [3.106, 0.442, 21.836], [3.763, 6.972, 14.509], [3.113, 5.693, 21.836], [10.109, 0.442, 21.837], [1.451, 6.451, 18.189], [4.863, 8.548, 23.844], [6.61, 0.442, 21.836], [8.285, 1.198, 18.114], [3.131, 7.718, 18.226], [1.36, 0.49, 23.795], [6.615, 5.692, 21.833], [6.616, 2.971, 22.033], [3.112, 9.695, 23.421], [2.784, 5.202, 18.919], [3.376, 8.913, 15.77], [7.499, 1.811, 14.188], [4.659, 6.277, 18.476], [7.661, 5.086, 15.307], [6.329, 3.921, 15.405], [1.572, 0.706, 13.896], [8.084, 4.757, 19.672], [4.708, 1.92, 16.424], [1.027, 4.158, 14.338], [2.309, 7.104, 12.755], [9.896, 6.32, 14.136], [6.418, 8.759, 14.882], [6.695, 6.377, 14.553], [8.84, 8.615, 15.005]]}, "structure_after_r2SCAN": {"cell_angstrom": [10.5, 10.5, 29.0], "elements": "O O O O O O O O O O Si O O Si O Si O Si Si Si O O Si O Si Si O O O O O O O O O Si Si Si Si O O O O Si Si Si Si O O O O O O Si O Si Si Si O Si Si O O O Si O O O O O O O Hf O O Hf O O O Hf Hf O Hf O Hf Hf Hf Hf O Hf O O Hf O O O Hf Hf Hf O O O O O O O O O O O O Hf Hf O Hf Hf O O O Hf O O Hf O O O O O Hf O O O O O O Hf O O Hf O O O O Hf O Tl Tl Ti Ti O Tl O Tl O Tl O Tl O O", "tags": "000000101001100110010111001110000001011111110011010100101011101010111111111211222211112211212122112222211112221211221211111121212122122122112222111111111111111", "positions_angstrom": [[5.554, 1.892, 6.126], [6.562, 4.452, 5.618], [10.26, 9.547, 7.564], [0.335, 1.472, 8.682], [4.855, 10.169, 7.491], [3.696, 0.195, 5.15], [9.752, 2.534, 10.814], [0.95, 10.071, 5.237], [10.174, 8.344, 12.591], [6.982, 8.707, 7.592], [5.445, 3.518, 6.42], [5.246, 5.742, 16.901], [3.413, 9.418, 13.182], [2.313, 3.588, 6.054], [0.058, 5.784, 7.829], [3.578, 7.437, 9.698], [1.868, 5.393, 16.568], [0.138, 5.9, 6.215], [1.889, 1.726, 8.286], [4.968, 4.954, 11.117], [4.656, 7.613, 8.396], [2.047, 7.071, 9.202], [2.213, 4.013, 15.768], [7.889, 3.389, 9.281], [2.177, 0.62, 5.61], [10.296, 10.442, 8.892], [6.315, 5.279, 10.194], [2.975, 1.608, 9.43], [7.384, 1.211, 11.023], [8.821, 9.131, 5.533], [3.919, 3.954, 5.962], [5.776, 3.847, 8.01], [0.394, 7.495, 5.865], [2.238, 0.575, 7.218], [6.264, 9.827, 5.35], [4.177, 9.857, 11.868], [7.304, 8.705, 5.978], [3.274, 2.262, 10.87], [0.642, 6.198, 9.301], [1.736, 2.673, 16.512], [8.762, 0.62, 9.118], [1.022, 8.5, 14.937], [3.695, 8.821, 10.601], [0.455, 3.61, 11.072], [7.601, 5.665, 6.06], [6.919, 4.729, 8.814], [6.972, 10.11, 10.938], [5.18, 5.012, 12.687], [7.612, 5.646, 7.683], [3.991, 6.16, 10.593], [9.173, 5.46, 5.614], [8.228, 9.054, 11.066], [2.057, 3.175, 7.601], [10.387, 9.056, 6.021], [0.179, 9.623, 10.233], [5.102, 0.3, 6.006], [10.24, 7.857, 14.172], [5.566, 8.991, 8.356], [0.827, 4.716, 9.942], [9.768, 8.487, 11.026], [8.434, 2.007, 9.984], [7.103, 7.134, 5.523], [4.31, 3.495, 10.752], [1.957, 2.213, 5.188], [10.487, 4.685, 13.856], [1.336, 4.87, 5.704], [6.073, 9.724, 9.671], [9.262, 3.852, 14.494], [3.849, 0.97, 11.662], [10.066, 7.11, 10.176], [1.822, 2.782, 11.43], [5.834, 9.815, 12.088], [5.152, 5.281, 14.744], [10.421, -0.151, 18.597], [3.768, 3.897, 15.339], [1.759, 6.896, 22.428], [10.793, 5.226, 19.099], [5.231, 9.649, 19.621], [8.758, 5.531, 23.904], [10.509, 4.231, 23.532], [5.261, 1.647, 22.431], [5.261, 5.528, 23.9], [1.597, 1.356, 18.03], [8.918, 7.633, 20.312], [3.602, 8.7, 20.001], [8.907, 6.198, 18.725], [7.007, 9.48, 23.53], [7.012, 4.235, 23.531], [7.906, 9.841, 18.936], [6.853, 8.542, 19.928], [7.007, 8.007, 22.138], [1.702, 2.567, 20.268], [1.758, 1.645, 22.432], [10.321, 2.424, 18.338], [1.758, 8.336, 23.953], [8.757, 0.278, 23.907], [10.402, 9.362, 16.599], [10.779, 8.871, 19.94], [10.507, 9.482, 23.531], [3.51, 2.757, 22.146], [10.509, 2.757, 22.144], [8.756, 8.337, 23.95], [5.262, 3.088, 23.957], [10.595, 7.782, 18.105], [7.148, 2.277, 18.161], [1.698, 7.396, 20.296], [5.284, 2.099, 20.429], [5.255, 0.278, 23.902], [10.509, 8.007, 22.141], [3.509, 8.008, 22.14], [9.113, 0.407, 16.408], [8.758, 6.895, 22.425], [3.684, 3.238, 19.871], [3.476, 2.001, 18.402], [5.258, 6.896, 22.426], [3.51, 4.231, 23.533], [5.511, 4.433, 19.405], [1.76, 5.527, 23.901], [10.445, 4.533, 12.269], [6.948, 3.145, 19.889], [8.763, 1.995, 20.338], [8.742, 5.517, 16.94], [10.323, 3.476, 19.994], [6.947, 6.992, 18.634], [8.76, 3.088, 23.957], [5.146, 7.188, 20.387], [10.506, 5.479, 21.945], [1.574, -0.055, 16.618], [8.759, 1.645, 22.432], [2.042, 9.909, 19.668], [1.758, 3.085, 23.96], [3.501, 0.23, 21.946], [4.202, 6.941, 14.658], [3.509, 5.48, 21.946], [10.504, 0.229, 21.947], [1.851, 6.258, 18.316], [5.258, 8.336, 23.954], [7.006, 0.23, 21.946], [8.69, 1.01, 18.263], [3.535, 7.523, 18.318], [1.756, 0.277, 23.905], [7.01, 5.48, 21.943], [7.012, 2.758, 22.143], [3.507, 9.483, 23.531], [3.186, 5.017, 19.029], [3.818, 8.892, 15.984], [8.049, 1.614, 14.292], [5.064, 6.071, 18.562], [7.992, 4.909, 15.413], [6.65, 3.753, 15.445], [1.695, 0.561, 13.96], [8.48, 4.551, 19.788], [5.117, 1.849, 16.415], [1.406, 4.148, 14.345], [2.59, 7.032, 13.004], [10.185, 6.239, 14.205], [6.685, 8.578, 14.59], [7.067, 6.186, 14.571], [9.11, 8.453, 15.162]]}, "run_times": ["melt and quench of 2 cells with the learned potential PET-MAD, 64 runs (159 atoms): 1,997 to 5,311 s each on 4 vCPUs (AMD EPYC, Intel Xeon).", "r²SCAN relaxation, 125 runs (159 atoms): 112 to 1,273 s each on 16 vCPUs (AMD EPYC, Intel Xeon).", "HSE06 single point, 4 runs (159 atoms): 459 to 720 s each on 16 vCPUs (AMD EPYC)."]}